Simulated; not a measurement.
{"formula": "Rb2Li2SnO4", "space_group": "C2/m", "property": "orbital make-up of the electronic states", "method": {"name": "r²SCAN, with Löwdin's projections of the states", "program": "our DFT code", "known_error": "In our tests on 61 crystals, our DFT code and VASP agreed within 0.05 eV on a centre and 1 point on a share nine times in ten, but another choice of orbitals often changes a share by 10 to 60% of itself, and typically moves a centre by 0.1 eV, or by 0.3 for an early metal's d and 0.7 for a metal's p."}, "notes": ["Our DFT code projects the states on free atoms' orbitals, made orthogonal by Löwdin's method, and our own script averages over energy, so counts and shares are approximate.", "A shell's centre is the mean energy of the middle 80% of its filled states, over all its element's atoms, and its marks are the means around their 10% and 90% points. Its count includes its share of the bonds, so a formally empty shell has one too.", "What a shell has below the lowest energy that is counted, as in the 2s bands of N, O and F, is left out, so its count can be short.", "Energies are from the valence-band top, and states are counted down to −12 eV, or −17 for Rb 4p and Sn 5s. A shell may have gaps between its marks, so its centre is a mean and needn't be a level. Weight in a distant band can pull a mark far out, and the centre too.", "The shares of the highest filled and the lowest empty state are means over any states that are degenerate with them. Those within 0.3 eV can differ, since a flatter band nearby can outweigh that state.", "These states are calculated without spin–orbit coupling, which would split Rb 4p and Sn 5p.", "The remaining notes are on the crystal's structure and ground state.", "The gap in r²SCAN is typically 20 to 30% too narrow, by our tests."], "caution": "Some of these results are doubtful; see the notes after them.", "values": {"filled_shells": {"Rb 4p": {"electrons_per_atom": 5.9, "centre_eV": -10.16, "lower_mark_eV": -11.0, "upper_mark_eV": -9.5}, "Sn 5s": {"electrons_per_atom": 0.8, "centre_eV": -5.58, "lower_mark_eV": -7.6, "upper_mark_eV": -5.0}, "Sn 5p": {"electrons_per_atom": 1.0, "centre_eV": -3.03, "lower_mark_eV": -3.7, "upper_mark_eV": -2.2}, "O 2p": {"electrons_per_atom": 5.2, "centre_eV": -1.38, "lower_mark_eV": -3.7, "upper_mark_eV": -0.4}}, "shares_within_0.3_eV_of_the_valence_band_top_percent": {"O 2p": 97, "the rest": 3}, "shares_within_0.3_eV_of_the_conduction_band_bottom_percent": {"O 2p": 21, "Sn 5s": 20, "the rest": 59}, "shares_of_the_highest_filled_state_percent": {"O 2p": 97, "the rest": 2}, "shares_of_the_lowest_empty_state_percent": {"Sn 5s": 18, "O 2p": 18, "the rest": 64}}, "structure": {"cell": {"a": 12.105, "b": 3.321, "c": 6.436, "beta": 109.05}, "sites": [["Rb", "4i", 0.1408, 0, 0.5618], ["Li", "4i", 0.3194, 0, 0.0142], ["Sn", "2a", 0, 0, 0], ["O", "4i", 0.181, 0, 0.1248], ["O", "4i", 0.4833, 0, 0.204]], "relaxed_in": "r²SCAN", "starting_structure": "a calculated one from the Alexandria database"}, "ground_state": {"method": "r²SCAN", "program": "our DFT code", "energy_above_hull_meV_per_atom": 18, "magnetic_order": "none"}, "notes_on_the_results": {"notes": ["The highest energy at which Rb 4p holds most of the states is −9.26 eV, and the next band begins 3.15 eV above that.", "The rest of the states lies in shells that aren't named, such as most elements' outer s, or in no orbital, as between the atoms. At the conduction-band bottom it is so large that the named shells are a poor description. Most metals' empty p shells aren't projected on, so their neighbours' counts and shares take in part of that weight."]}, "run_times": {"this_property": ["Our DFT code, r²SCAN single point with density of states (9 atoms, 256 k-points, 2,601-point k-mesh for the density of states): 35 s on 16 vCPUs (Intel Xeon)."]}}